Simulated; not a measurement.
{"formula": "CoCrCl6", "space_group": "C2", "property": "magnetic ground state among collinear orders", "method": {"name": "r²SCAN+U+rVV10 (U = 2.3 eV on Co and 1 eV on Cr)", "program": "dft", "known_error": "On oxides and halides with a U in our tests, it told rightly whether a magnet has a net moment or is an antiferromagnet in 158 of 184, missed measured ordered moments by 0.3 μB on average, and gave an order to 10 of 11 that really have none. Its competing phases and elements may have used any of our builds. Put on one zero, their energies agreed within 0.13 meV per atom in nine of ten, but about one magnetic run in fifty ended in another state."}, "notes": ["The moments are spins alone, and a site's is that within a sphere whose radius is about 0.4 of its atom's shortest bond.", "In our tests on five chlorides and bromides, the gap in r²SCAN with a U was up to 1.5 eV too narrow."], "caution": "Some of these results are doubtful; see the notes after them.", "structure": {"cell": {"a": 5.866, "b": 10.159, "c": 6.026, "beta": 108.22}, "sites": [["Co", "2a", 0, 0, 0], ["Cr", "2a", 0, 0.3332, 0], ["Cl", "4c", 0.2187, 0.1617, 0.2301], ["Cl", "4c", 0.2425, 0.9923, 0.7729], ["Cl", "4c", 0.2426, 0.8461, 0.2285]], "relaxed_in": "r²SCAN+U+rVV10 (U = 2.3 eV on Co and 1 eV on Cr)", "starting_structure": "a calculated one from the Open Quantum Materials Database"}, "values": {"magnetic_order": "ferromagnetic", "kind_of_order_is_decided_in_this_method": false, "net_moment_μB_per_formula_unit": 3.0, "magnetisation_T": 0.21, "site_moments_μB": {"Co": 0.06, "Cr": 2.71}, "list_of_orders": [{"order": "parallel spins", "energy_meV_per_magnetic_atom": 0}, {"order": "spins opposed in none of the Cr–Cr pairs at 5.87 Å, all at 6.03 Å and all at 6.97 Å", "energy_meV_per_magnetic_atom": 0.1}, {"order": "spins opposed in 2/3 of the Cr–Cr pairs at 5.87 Å, none at 6.03 Å and all at 6.97 Å", "energy_meV_per_magnetic_atom": 1.5}, {"order": "spins opposed in 2/3 of the Cr–Cr pairs at 5.87 Å, all at 6.03 Å and all at 6.97 Å", "energy_meV_per_magnetic_atom": 1.5}]}, "ground_state": {"method": "r²SCAN+U+rVV10", "program": "dft", "energy_above_hull_meV_per_atom": 46}, "notes_on_the_results": {"notes": ["By their coarse meshes of k-points, the list's energies can be several meV off.", "The magnetic order is undecided, since the lowest states are too close to rank with confidence. One of them has opposed spins and no net moment, and the values are for another.", "This is the lowest state found from 13 collinear starts. The list's distances and energies, per Cr, are from rougher runs with fewer k-points, on the structure relaxed from parallel spins. With the full k-points, and relaxed only where that promised a gain, the best other state lies 0.2 meV per Cr higher. The gap depends on the order: in r²SCAN+U+rVV10 and on the same k-points, another state, with opposed spins and no net moment, has a gap that is 0.15 eV wider. The list leaves out further states, from +1.6 up.", "A run that starts from free atoms' orbitals, with high parallel spins, ends instead in another insulating state. That lies 86 meV per atom above the lowest state that a search of the orbitals finds, with both on a starting guess that a learned potential had relaxed and DFT hadn't."]}}